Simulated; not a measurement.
{"material": "amorphous SiO₂/largely crystalline HfO₂ with an oxide layer of 75% Mo and 25% Ge", "family": "dipole layers between amorphous silica and largely crystalline hafnia", "design": {"dopant": "Ge", "codopant": "Mo", "share": 75}, "added_cations_1e14_per_cm2": {"Ge": 1.81, "Mo": 5.44}, "method": "Learned potentials made this structure. NEP89 quenched the two films, and PET-MAD relaxed them, and then, with every mass set to 25 u, melted the middle of the stack at 5000 K, held it at 3200 K for 4.5 ps, cooled it to 1400 K in 9 ps and then to 100 K, and relaxed it. r²SCAN at 500 eV (PAW, Γ point, dipole correction) then relaxed it for up to 12 steps, towards 0.12 eV/Å. Atoms tagged 0 stayed where the potentials put them, and those tagged 2 moved as one body. The undoped stacks' and crystalline oxides' values were calculated beforehand in the DFT code, with the same PAW files. A threshold shift is the vacuum step of a blank, which is the same stack with a layer of HfO₂, less this stack's.", "check_against_measurements": "This method missed its check: for six elements, differences between mean shifts were 0.32 V off, where 0.25 was allowed and predicting no change gives 0.44. That supports a large change's direction, and not its size. The other quantities are unchecked. No measured shift was compared for Ge. No measured shift was compared for Mo.", "limits": "There is no silicon channel, gate metal or fixed charge, and the layer was put at the interface by hand. The potentials have no explicit long-range electrostatics. PET-MAD's energies favour large dipoles more than r²SCAN's do, so it probably exaggerates differences between layers. The slab's free faces can set its gap. The melt's height is fixed by an assumed volume for each oxide, which the added thickness mostly repeats.", "note": "This is one small glass. Its step scatters from glass to glass by 0.6 to 1.2 V, depending on the layer, so only the mean of many is a prediction. A state's shares are as the DFT code divides it among the atoms, and another division would give other shares.", "zero_of_the_shifts": "The blank only adds HfO₂ to HfO₂, which should shift nothing, yet its vacuum step lies 0.26 ± 0.05 V from that of the stack with no layer, for an unknown cause. So the zero of these shifts is unsure by about that much, and those from the blank were mostly more negative than the measured ones. This layer's mean shift is negative from the blank and positive from the stack with no layer, so the calculation doesn't show which way it moves a threshold.", "threshold_shift_of_all_cells_V": {"mean": -0.179, "standard_error": 0.084, "cells": 123, "mean_from_the_stack_with_no_layer": 0.086}, "r2SCAN": {"vacuum_step_hafnia_less_silica_eV": -0.026, "slab_gap_eV": 2.428, "highest_filled_state_shares": {"Si": 0.0, "O": 0.94, "Hf": 0.06, "Mo": 0.0, "Ge": 0.0}, "lowest_empty_state_shares": {"Si": 0.02, "O": 0.39, "Hf": 0.02, "Mo": 0.57, "Ge": 0.0}, "threshold_shift_V": -1.575, "largest_force_left_eV_per_angstrom": 0.454, "dopants": {"Ge": {"effective_coordination_number": 4.38, "oxygen_bond_angstrom": 1.789, "share_of_its_oxygens_on_Si": 0.0, "share_of_its_oxygens_on_Hf": 0.67}, "Mo": {"effective_coordination_number": 3.72, "oxygen_bond_angstrom": 1.772, "share_of_its_oxygens_on_Si": 0.25, "share_of_its_oxygens_on_Hf": 0.21}}, "Si_O_Si_bridges": 45, "oxygens_on_one_Si": 6, "O_O_bonds": 0}, "structure_from_the_learned_potentials": {"cell_angstrom": [10.5, 10.5, 30.0], "elements": "Si Si Si Si O Si O O O O O O O O Si O Si O O O O Si Si O Si O Si Si O Si O Si O O Si O O Si Si O Si O O O Si O Si O O O O O O O O Si O O O Si O O O O O O Si O O O Si O O O O Hf Hf Hf O O Hf O Hf O Hf O O Hf O O Hf Hf O O Hf Hf O O Hf Hf O O O O Hf O O Hf O Hf O O Hf O O O O O O O Hf O O O O Hf Hf O O O O O Hf Hf O O O O O O O O Hf Hf O O Mo Mo O Mo O O O Ge O O O Mo O O O O Mo Ge O Mo O O O O O O O O", "tags": "101101010100101010011001100100000010100100011100110111110010110101011110122222222111122111122121111111221112212121212212111211212211122212122222111111111111111111111111111111", "positions_angstrom": [[4.934, 10.137, 11.911], [0.029, 0.477, 6.136], [3.489, 2.344, 11.788], [1.422, 1.169, 9.822], [0.359, 4.674, 5.496], [9.262, 2.47, 10.859], [9.82, 3.483, 7.519], [8.604, 1.213, 11.613], [0.684, 6.24, 7.706], [6.548, 10.086, 11.649], [0.181, 1.954, 5.484], [3.672, 9.9, 7.788], [0.023, 7.511, 9.887], [10.15, 7.222, 5.508], [4.349, 4.051, 9.384], [7.643, 7.976, 5.585], [10.341, 6.087, 9.066], [6.54, 6.491, 7.384], [8.519, 3.264, 5.216], [4.386, 10.005, 10.378], [0.947, 9.02, 11.902], [5.299, 6.483, 8.395], [2.772, 0.63, 7.186], [4.475, 8.967, 12.941], [8.089, 10.202, 11.31], [7.267, 3.893, 7.438], [9.726, 9.904, 8.657], [1.873, 4.781, 10.77], [4.418, 3.445, 7.887], [9.18, 8.419, 6.012], [9.658, 9.838, 5.336], [4.358, 3.107, 6.317], [4.987, 6.878, 5.305], [2.139, 1.494, 8.414], [1.42, 6.408, 13.196], [1.559, 10.446, 6.344], [0.308, 3.764, 17.153], [0.732, 6.16, 6.076], [6.57, 6.749, 5.795], [5.129, 7.96, 9.023], [3.713, 6.039, 5.968], [9.44, 8.628, 7.631], [3.912, 6.239, 7.572], [4.446, 2.946, 10.555], [3.957, 9.055, 9.184], [2.405, 7.466, 13.838], [8.556, 4.02, 8.393], [9.779, 0.637, 7.58], [4.422, 1.08, 12.413], [10.411, 7.032, 13.108], [2.232, 6.563, 5.575], [0.069, 1.97, 10.043], [5.451, 5.268, 9.466], [8.863, 9.069, 12.16], [8.325, 3.178, 9.756], [10.196, 8.631, 12.948], [7.074, 5.351, 5.145], [8.817, 5.601, 8.716], [6.045, 0.463, 19.15], [9.993, 3.36, 5.907], [0.422, 4.916, 10.029], [2.919, 4.788, 9.565], [3.708, 4.437, 5.62], [0.702, 10.013, 9.516], [3.584, 1.677, 6.228], [7.53, 1.378, 17.11], [7.146, 3.866, 5.813], [1.97, 6.119, 11.69], [2.589, 8.296, 9.713], [8.541, 9.969, 9.732], [1.165, 8.545, 10.381], [5.812, 2.971, 5.583], [8.482, 9.331, 17.168], [0.794, 6.721, 24.802], [7.798, 6.721, 24.795], [4.297, 0.102, 23.325], [6.046, 2.767, 24.425], [7.797, 0.104, 23.326], [6.046, 4.237, 23.032], [9.549, 6.766, 22.84], [9.546, 2.766, 24.432], [0.96, 8.239, 17.8], [0.682, 9.601, 19.3], [7.842, 0.37, 21.066], [9.796, 6.83, 20.744], [6.048, 6.765, 22.839], [9.547, 4.238, 23.041], [7.869, 9.825, 19.173], [10.148, 9.299, 14.427], [0.911, 5.576, 21.166], [4.468, 9.523, 19.695], [7.797, 5.352, 23.322], [7.793, 3.914, 24.852], [8.361, 6.741, 15.248], [0.797, 5.354, 23.328], [7.649, 4.456, 19.446], [5.298, 2.537, 16.029], [7.826, 5.898, 21.154], [9.05, 2.915, 16.863], [2.48, 1.713, 20.73], [6.357, 8.525, 19.727], [3.449, 7.884, 18.886], [2.543, 1.518, 22.842], [2.546, 9.49, 23.041], [9.475, 1.747, 20.694], [2.301, 2.673, 18.714], [9.187, 2.99, 18.925], [0.795, 0.104, 23.328], [6.048, 1.514, 22.842], [5.876, 6.806, 20.746], [2.543, 6.768, 22.844], [6.129, 2.961, 18.86], [4.297, 5.353, 23.324], [6.099, 5.604, 19.254], [4.298, 6.719, 24.798], [7.742, 4.558, 17.044], [9.546, 9.489, 23.036], [4.297, 3.912, 24.85], [4.43, 0.327, 21.231], [6.047, 9.486, 23.035], [5.91, 1.912, 20.744], [9.528, 5.503, 19.251], [6.596, 7.147, 17.238], [0.796, 1.472, 24.803], [1.231, 0.314, 17.344], [0.661, 4.236, 19.024], [2.546, 2.766, 24.428], [3.984, 3.263, 13.22], [7.795, 9.163, 24.853], [0.793, 9.164, 24.853], [4.225, 8.155, 21.14], [0.734, 2.902, 20.629], [2.668, 6.789, 20.677], [2.545, 8.017, 24.429], [4.297, 9.161, 24.852], [0.797, 3.914, 24.855], [2.02, 5.803, 18.75], [7.797, 1.472, 24.802], [4.241, 5.608, 21.222], [4.296, 1.47, 24.797], [2.547, 4.239, 23.039], [9.546, 1.517, 22.846], [6.047, 8.015, 24.425], [9.546, 8.015, 24.426], [1.234, 4.964, 13.952], [4.15, 2.772, 20.816], [8.899, 10.126, 15.618], [4.018, 8.119, 14.667], [5.576, 7.361, 14.905], [5.419, 3.229, 14.372], [9.325, 3.65, 14.821], [9.653, 3.54, 12.031], [1.057, 8.088, 20.639], [2.359, 7.225, 17.646], [3.888, 9.547, 15.547], [2.512, 2.3, 15.893], [2.095, 3.473, 11.686], [2.545, 1.467, 17.351], [0.67, 0.386, 21.185], [2.408, 1.172, 11.042], [2.579, 0.026, 19.498], [0.811, 2.036, 13.786], [0.09, 3.531, 13.627], [5.894, 1.717, 17.62], [9.67, 1.209, 15.83], [7.029, 6.064, 16.033], [7.673, 3.048, 20.966], [4.29, 0.816, 17.584], [6.731, 2.524, 13.602], [7.507, 10.255, 14.685], [5.941, 4.89, 14.791], [9.206, 8.489, 19.812], [9.625, 0.444, 19.114], [3.226, 6.996, 16.175]]}, "structure_after_r2SCAN": {"cell_angstrom": [10.5, 10.5, 30.0], "elements": "Si Si Si Si O Si O O O O O O O O Si O Si O O O O Si Si O Si O Si Si O Si O Si O O Si O O Si Si O Si O O O Si O Si O O O O O O O O Si O O O Si O O O O O O Si O O O Si O O O O Hf Hf Hf O O Hf O Hf O Hf O O Hf O O Hf Hf O O Hf Hf O O Hf Hf O O O O Hf O O Hf O Hf O O Hf O O O O O O O Hf O O O O Hf Hf O O O O O Hf Hf O O O O O O O O Hf Hf O O Mo Mo O Mo O O O Ge O O O Mo O O O O Mo Ge O Mo O O O O O O O O", "tags": "101101010100101010011001100100000010100100011100110111110010110101011110122222222111122111122121111111221112212121212212111211212211122212122222111111111111111111111111111111", "positions_angstrom": [[4.992, 10.174, 11.844], [0.029, 0.477, 6.136], [3.511, 2.359, 11.78], [1.431, 1.179, 9.826], [0.359, 4.674, 5.496], [9.3, 2.486, 10.86], [9.82, 3.483, 7.519], [8.684, 1.216, 11.626], [0.684, 6.24, 7.706], [6.597, 10.145, 11.586], [0.181, 1.954, 5.484], [3.672, 9.9, 7.788], [0.028, 7.548, 9.851], [10.15, 7.222, 5.508], [4.351, 4.058, 9.374], [7.643, 7.976, 5.585], [10.33, 6.11, 9.062], [6.54, 6.491, 7.384], [8.519, 3.264, 5.216], [4.421, 10.081, 10.312], [0.995, 9.081, 11.843], [5.299, 6.483, 8.395], [2.772, 0.63, 7.186], [4.565, 8.955, 12.788], [8.146, 10.218, 11.318], [7.267, 3.893, 7.438], [9.726, 9.904, 8.657], [1.888, 4.84, 10.727], [4.418, 3.445, 7.887], [9.18, 8.419, 6.012], [9.658, 9.838, 5.336], [4.358, 3.107, 6.317], [4.987, 6.878, 5.305], [2.139, 1.494, 8.414], [1.571, 6.5, 13.143], [1.559, 10.446, 6.344], [0.763, 3.79, 16.916], [0.732, 6.16, 6.076], [6.57, 6.749, 5.795], [5.144, 7.965, 9.017], [3.713, 6.039, 5.968], [9.44, 8.628, 7.631], [3.912, 6.239, 7.572], [4.437, 2.94, 10.519], [3.984, 9.071, 9.177], [2.554, 7.57, 13.747], [8.556, 4.02, 8.393], [9.779, 0.637, 7.58], [4.482, 1.105, 12.394], [10.544, 7.074, 13.06], [2.232, 6.563, 5.575], [0.072, 1.965, 9.997], [5.453, 5.272, 9.464], [8.91, 9.054, 12.128], [8.341, 3.179, 9.757], [10.271, 8.659, 12.906], [7.074, 5.351, 5.145], [8.817, 5.601, 8.716], [6.46, 0.493, 18.944], [9.993, 3.36, 5.907], [0.432, 4.96, 10.015], [2.917, 4.784, 9.515], [3.708, 4.437, 5.62], [0.724, 10.021, 9.478], [3.584, 1.677, 6.228], [8.058, 1.196, 17.042], [7.146, 3.866, 5.813], [2.048, 6.198, 11.6], [2.618, 8.313, 9.688], [8.558, 9.986, 9.728], [1.192, 8.557, 10.347], [5.812, 2.971, 5.583], [8.796, 9.258, 16.954], [1.219, 6.797, 24.536], [8.222, 6.796, 24.529], [4.722, 0.178, 23.058], [6.471, 2.842, 24.159], [8.221, 0.18, 23.06], [6.471, 4.313, 22.766], [9.974, 6.841, 22.573], [9.97, 2.842, 24.165], [1.38, 8.348, 17.538], [1.106, 9.666, 19.073], [8.279, 0.435, 20.811], [10.207, 6.894, 20.481], [6.473, 6.84, 22.573], [9.972, 4.313, 22.775], [8.291, 9.886, 18.924], [10.276, 9.385, 14.337], [1.324, 5.633, 20.895], [4.872, 9.573, 19.435], [8.222, 5.428, 23.056], [8.217, 3.99, 24.586], [8.432, 6.432, 14.751], [1.222, 5.43, 23.061], [8.076, 4.522, 19.182], [6.007, 2.118, 15.622], [8.244, 5.959, 20.878], [9.535, 2.952, 16.677], [2.929, 1.774, 20.474], [6.764, 8.568, 19.438], [3.865, 7.932, 18.608], [2.968, 1.593, 22.576], [2.97, 9.566, 22.775], [9.913, 1.795, 20.45], [2.736, 2.757, 18.49], [9.66, 3.058, 18.724], [1.219, 0.18, 23.062], [6.473, 1.59, 22.576], [6.302, 6.865, 20.469], [2.968, 6.844, 22.578], [6.575, 2.968, 18.532], [4.721, 5.428, 23.057], [6.52, 5.656, 18.972], [4.723, 6.795, 24.531], [8.125, 4.537, 16.853], [9.97, 9.564, 22.77], [4.722, 3.987, 24.584], [4.819, 0.399, 20.958], [6.472, 9.562, 22.769], [6.331, 1.976, 20.49], [9.947, 5.571, 18.98], [6.976, 7.177, 16.89], [1.221, 1.547, 24.536], [1.726, 0.471, 16.948], [1.075, 4.279, 18.826], [2.971, 2.842, 24.162], [3.975, 3.279, 13.144], [8.22, 9.238, 24.586], [1.218, 9.24, 24.587], [4.636, 8.224, 20.872], [1.17, 2.956, 20.42], [3.087, 6.847, 20.43], [2.97, 8.092, 24.163], [4.722, 9.237, 24.585], [1.222, 3.99, 24.589], [2.408, 5.86, 18.519], [8.222, 1.547, 24.535], [4.668, 5.682, 20.948], [4.72, 1.545, 24.53], [2.971, 4.314, 22.772], [9.971, 1.593, 22.579], [6.472, 8.09, 24.159], [9.97, 8.091, 24.159], [1.462, 5.05, 13.882], [4.589, 2.852, 20.548], [9.088, 10.289, 15.526], [4.278, 8.066, 14.526], [5.806, 7.226, 14.556], [5.479, 3.172, 14.237], [9.641, 3.688, 14.67], [9.791, 3.536, 11.984], [1.475, 8.141, 20.372], [2.722, 7.261, 17.427], [4.352, 9.454, 15.484], [3.287, 2.48, 15.678], [2.063, 3.531, 11.653], [3.039, 1.578, 17.112], [1.102, 0.442, 20.924], [2.408, 1.206, 11.058], [2.982, 0.104, 19.199], [1.179, 2.108, 13.752], [0.409, 3.565, 13.478], [6.372, 1.641, 17.383], [10.056, 1.287, 15.635], [7.232, 5.916, 15.815], [8.078, 3.11, 20.696], [4.722, 0.823, 17.396], [6.739, 3.029, 13.128], [7.71, 10.445, 14.564], [5.757, 4.754, 15.044], [9.624, 8.56, 19.575], [10.072, 0.501, 18.847], [3.543, 6.904, 15.96]]}, "run_times": ["melt and quench of 2 cells with the learned potential PET-MAD, 64 runs (174 atoms): 3,781 to 7,024 s each on 4 vCPUs (AMD EPYC, Intel Xeon).", "r²SCAN relaxation, 128 runs (174 atoms): 132 to 1,080 s each on 16 vCPUs (AMD EPYC, Intel Xeon).", "HSE06 single point, 3 runs (174 atoms): 662 to 1,084 s each on 16 vCPUs (AMD EPYC, Intel Xeon)."]}